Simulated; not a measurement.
{"formula": "Mg2IrGe", "space_group": "P6_3/mmc", "property": "electric field gradients and quadrupole couplings", "method": {"name": "r²SCAN", "program": "dft", "known_error": "These runs use's own PAW data, which differ from the ground state's."}, "notes": ["The gradients are for atoms at rest. Vzz is the tensor's principal value of largest size. A coupling is the size of eQVzz/h, for the isotope's tabulated quadrupole moment Q (Stone, IAEA, INDC(NDS)-0833, 2021).", "Spin–orbit coupling is left out, which can move the gradients at and beside Ir. In our tests it moved some heavy elements' by next to nothing, and Bi's in Bi₂Se₃ by over half."], "caution": "Some of these results are doubtful; see the notes after them.", "values": {"sites": {"Mg": {"Vzz_1e21_V_per_m2": -0.51, "asymmetry": 0.0, "isotope": "25Mg", "quadrupole_coupling_size_MHz": 2.44, "highest_NQR_line_MHz": 0.731}, "Ir": {"Vzz_1e21_V_per_m2": -7.08, "asymmetry": 0.0, "Vzz_axis": "along c", "isotope": "191Ir", "quadrupole_coupling_size_MHz": 140, "highest_NQR_line_MHz": 69.9}, "Ge": {"Vzz_1e21_V_per_m2": 18.2, "asymmetry": 0.0, "isotope": "73Ge", "quadrupole_coupling_size_MHz": 86.4, "highest_NQR_line_MHz": 14.4}}}, "structure": {"cell": {"a": 4.27, "c": 8.745}, "sites": [["Mg", "4f", "1/3", "2/3", 0.5821], ["Ir", "2c", "1/3", "2/3", 0.25], ["Ge", "2b", 0, 0, 0.25]], "relaxed_in": "r²SCAN", "starting_structure": "a calculated one from the Open Quantum Materials Database"}, "ground_state": {"method": "r²SCAN", "program": "dft", "energy_above_hull_meV_per_atom": 0, "magnetic_order": "none"}, "notes_on_the_results": {"notes": ["By Löwdin's projections in the DFT code, Ir's d orbitals hold 8.45 electrons, and dxy + dx²−y² − (dxz + dyz)/2 − dz² is −0.13, with z along the axis of Vzz. These counts move charge from anions to cations, so they compare only between sites with like neighbours, and to about 0.03 electron. A positive imbalance makes Vzz more positive, but uneven p orbitals, which aren't counted, often outweigh it.", "The gradient at Ir is less sure than the known error says.", "At Mg and Ge, a coarser mesh of k-points may change the gradient by up to a quarter, or by 0.04 × 10²¹ V/m² where it is small."]}, "run_times": {"this_property": ["r²SCAN single point with electric field gradients (8 atoms, 3,610 k-points): 54 s on 4 vCPUs (Intel Xeon).", "r²SCAN single point with electric field gradients on a coarser k-mesh as a check (8 atoms, 1,800 k-points): 52 s on 4 vCPUs (Intel Xeon).", "r²SCAN single point (8 atoms, 864 k-points): 15 s on 4 vCPUs (AMD EPYC).", "Together these used 8.1 vCPU-minutes."]}}